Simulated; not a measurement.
{"formula": "La4FeSb2Se10", "space_group": "Pbcm", "property": "relaxed structure and ground state", "method": {"name": "r²SCAN+D3", "program": "dft", "in_general": "The crystal is relaxed with density functional theory in a plane-wave PAW code, using r²SCAN+D3, with spin. That is r²SCAN, a meta-GGA functional, with the D3(BJ) correction for dispersion forces. DFT starts from a learned potential's guess (PET-MAD or PET-OMat) where that lies near the starting structure, and from the starting structure too where the guess goes far. A few collinear magnetic orders are tried wherever a moment survives, and the relaxation keeps the starting symmetry unless such an order lowers it. All this is at 0 K, for perfectly ordered crystals, without zero-point energy, spin–orbit coupling or a Hubbard U. D3 adds an attraction between pairs of atoms, whose strength goes by their elements and their numbers of neighbours. It is used with Becke–Johnson damping and without its three-body term. D4 has one, but its pair terms differ too, since they depend on charges and have other fitted numbers. In the binding between layers, chains or molecules, that difference outweighed the triples in about half of 38 crystals that we compared. For some elements the pairs' strength can change abruptly with the number of neighbours, which put steps of up to 75 meV per atom in the energies of their measured crystals as we scaled the cells. Such steps turned up with Cr, Mn, Fe, Co, Ni, Ge, Mo, Tc, Ru, Pd, In, Sn, W, Re, Tl and Pb, though seldom with some of them."}, "notes": ["The dispersion term of r²SCAN+D3 can change abruptly with an atom's number of neighbours. As we scaled measured crystals' cells, this put steps of up to 43 meV per atom in the energies of some with Fe. We didn't check this crystal or its elements' references for such a step. One could make its cell and energy wrong."], "caution": "Some of these results are doubtful; see the notes after them.", "values": {"volume_Å3_per_atom": 25.17, "density_g_per_cm3": 6.38, "formation_energy_eV_per_atom": -1.527, "band_gap_eV": 0.35, "least_direct_gap_eV": 0.35, "magnetic_order": "antiferromagnetic", "net_spin_moment_μB_per_formula_unit": 0.0, "largest_atomic_spin_moment_μB": 3.23}, "structure": {"cell": {"a": 15.605, "b": 7.924, "c": 13.844}, "sites": [["La", "4c", 0.1244, 0.25, 0], ["La", "4c", 0.6255, 0.25, 0], ["La", "4d", 0.1892, 0.6248, 0.25], ["La", "4d", 0.4349, 0.3705, 0.25], ["Fe", "4c", 0.3774, 0.25, 0], ["Sb", "4d", 0.0343, 0.9522, 0.25], ["Sb", "4d", 0.2841, 0.0482, 0.25], ["Se", "4d", 0.1258, 0.2402, 0.25], ["Se", "4d", 0.3745, 0.7575, 0.25], ["Se", "8e", 0.045, 0.5802, 0.1017], ["Se", "8e", 0.2066, 0.5873, 0.602], ["Se", "8e", 0.2894, 0.0769, 0.6023], ["Se", "8e", 0.4643, 0.0818, 0.1055]], "relaxed_in": "r²SCAN+D3", "starting_structure": "a measured one from the Crystallography Open Database", "before_relaxation": {"space_group": "Pbcm", "cell": {"a": 15.596, "b": 7.869, "c": 13.96}, "sites": [["La", "4c", 0.1208, 0.25, 0], ["La", "4c", 0.6236, 0.25, 0], ["La", "4d", 0.188, 0.6262, 0.25], ["La", "4d", 0.4354, 0.371, 0.25], ["Fe", "4c", 0.3764, 0.25, 0], ["Sb", "4d", 0.034, 0.9507, 0.25], ["Sb", "4d", 0.2842, 0.0493, 0.25], ["Se", "4d", 0.1292, 0.2439, 0.25], ["Se", "4d", 0.3706, 0.7579, 0.25], ["Se", "8e", 0.0444, 0.5813, 0.1029], ["Se", "8e", 0.207, 0.5836, 0.6026], ["Se", "8e", 0.2885, 0.0756, 0.6027], ["Se", "8e", 0.4652, 0.0824, 0.1061]]}}, "measured": ["Measured at an unlisted temperature: a = 15.596 Å, b = 7.869 Å and c = 13.960 Å (Zhao et al., Inorganic Chemistry, 2009; COD 4303799). The relaxed volume is 0.1% smaller. In the measured cell, the relaxed fractional coordinates put every atom within 0.07 Å of its measured place."], "notes_on_the_results": {"notes": ["Relaxed La₄FeSb₂Se₁₀: space group Pbcm, 68 atoms in the primitive cell, 25.17 Å³ per atom, 6.38 g/cm³", "Neighbours: La1 and La2 have 10 Se at 3.20 to 3.46 Å. La3 and La4 have 8 Se at 3.03 to 3.21 Å and 1 Sb at 3.47 to 3.55 Å. Fe has 4 Se at 2.40 Å [FeSe₄ tetrahedron]. Sb1 and Sb2 have 6 Se (4 at 2.60 to 3.01 and 2 at 3.39 to 3.46 Å) and 1 La at 3.47 to 3.55 Å [2 more Se at 3.60 to 3.61 Å]. Se1 has 3 Sb (1 at 2.69, 1 at 2.90 and 1 at 3.01 Å) and 3 La (1 at 3.20 and 2 at 3.46 Å). Se2 has 1 Sb at 2.70 Å and 5 La at 3.08 to 3.46 Å. Se3 has 1 Sb at 2.60 Å and 3 La (1 at 3.07, 1 at 3.22 and 1 at 3.28 Å). Se4 has 2 Sb at 2.61 and 3.39 Å and 3 La (1 at 3.08, 1 at 3.24 and 1 at 3.28 Å). Se5 has 1 Fe at 2.40 Å and 4 La (1 at 3.03, 1 at 3.08 and 2 at 3.24 Å). Se6 has 1 Fe at 2.40 Å, 4 La at 3.05 to 3.32 Å and 1 Sb at 3.46 Å. The shortest La–Fe distance is 3.70 Å and Sb–Sb 3.97 Å.", "Formation energy: −1.527 eV per atom, from double hcp La (space group P6_3/mmc), ferromagnetic bcc Fe (space group Im-3m), rhombohedral Sb (space group R-3m) and trigonal Se (space group P3_121).", "D3's coefficients for Fe aren't steady in this crystal. As its lengths go from 85% to 102%, their change moves D3's energy by 8.5 meV per atom, by the program s-dftd3. In our tests of HSE06+D3, crystals in which it moved by over 8 meV per atom typically came out 2% larger in volume than in r²SCAN+rVV10, and others 3% smaller. So this cell and its energy may be false.", "Magnetism: antiferromagnetic, with no net moment. Spins are opposed in all of the Fe–Fe pairs at 5.51 Å and in none at 6.92 Å. The spins form (100) layers 3.8 to 11.8 Å apart, two up and two down. The moments within atomic spheres, whose radii are about 0.4 of each atom's shortest bond and so grow with it, are Fe ±3.23, Se5 ±0.04, Se6 ±0.04 μB.", "This is the lowest state found from 16 collinear starts. On the structure relaxed from parallel spins, rougher runs with fewer k-points give the states these energies in meV per Fe, by the share of Fe–Fe pairs that are opposed: this order (all at 5.51 Å, none at 6.92 Å and none at 12.43 Å), −11.9; all at 5.51 Å, none at 6.92 Å and all at 12.43 Å, −11.5; all at 5.51 Å, half at 6.92 Å and none at 12.43 Å, −10.6; all at 5.51 Å, half at 6.92 Å and all at 12.43 Å, −9.8; parallel, 0. With the full k-points, and relaxed only where that promised a gain, this state lies 11.6 meV per Fe below parallel spins. Relaxing this order promised next to no gain, so its structure is the one to which the parallel start relaxed. The list leaves out further states, from −9.3 up.", "Band gap (r²SCAN+D3): 0.35 eV, direct. That is in the zone of the magnetic cell, which is twice as large as the crystal's primitive cell and folds its bands."], "on_the_method": {"caveats": ["D3's coefficients for Fe aren't steady in this crystal. As its lengths go from 85% to 102%, their change moves D3's energy by 8.5 meV per atom, by the program s-dftd3. In our tests of HSE06+D3, crystals in which it moved by over 8 meV per atom typically came out 2% larger in volume than in r²SCAN+rVV10, and others 3% smaller. So this cell and its energy may be false.", "D3's coefficients change steeply with this crystal's size, which may have given it a false cell, energy, modulus or magnetic order."]}}, "run_times": {"this_calculation": ["The learned potential PET-OMat, first guess at the structure, which DFT may not use (68 atoms): 9 s on 4 vCPUs (AMD EPYC).", "r²SCAN+D3 single point, 23 runs: from 39 s (68 atoms, 8 k-points, light settings) to 9.5 min (136 atoms, 6 k-points, spin-polarised, light settings) on 16 vCPUs, summing to 78 min.", "r²SCAN+D3 relaxation (68 atoms, 24 k-points, spin-polarised, 8 steps): 5.7 min on 16 vCPUs (AMD EPYC).", "r²SCAN+D3 single point with band energies, 2 runs (136 atoms, 12 k-points, spin-polarised): 9.4 min (bands at 8 k-points) and 22 min (bands at 29 k-points) on 16 vCPUs (Intel Xeon).", "s-dftd3, D3 dispersion energies at several volumes (68 atoms): 1 s on 4 vCPUs (AMD EPYC).", "Together these used 31 vCPU-hours."]}}